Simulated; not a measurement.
{"formula": "EuMn2O5", "space_group": "Pbam", "property": "magnetic moments under pressure", "method": {"name": "r²SCAN+U (U = 1.7 eV on Mn), from cells of slightly less and more volume with the shape and atoms relaxed, at 0 K", "program": "dft", "known_error": "In our tests of r²SCAN on three strongly magnetic metals, the net moment's fall with pressure was within 12% of the measured one in two of them, but three times too small in YFe₂, and in 29 crystals whose d ln m/d ln V was 1 or more, another meta-GGA found no magnetic order in half, and typically differed by a factor of two in the rest."}, "notes": ["The remaining notes are on the crystal's structure and ground state.", "r²SCAN can make the volume of a compound of divalent Eu 5% too small. It also binds trivalent Eu too weakly, by about 0.6 eV for each Eu atom beyond its usual error, in our test against measurement.", "r²SCAN+U can choose the wrong magnetic order, or give one to a crystal that really has none."], "caution": "Some of these results are doubtful; see the notes after them.", "values": {"log_moment_slope_with_log_volume": 0.21, "hydrostatic_bulk_modulus_GPa": 158}, "structure": {"cell": {"a": 7.41, "b": 8.551, "c": 5.735}, "sites": [["Eu", "4g", 0.141, 0.3301, 0], ["Mn", "4e", 0, 0, 0.2559], ["Mn", "4h", 0.0906, 0.65, 0.5], ["O", "4f", 0, 0.5, 0.2774], ["O", "4g", 0.1582, 0.0541, 0], ["O", "4h", 0.1512, 0.0671, 0.5], ["O", "8i", 0.1036, 0.7946, 0.2485]], "relaxed_in": "r²SCAN+U (U = 1.7 eV on Mn)", "starting_structure": "a measured one from the Crystallography Open Database"}, "ground_state": {"method": "r²SCAN+U", "program": "dft", "energy_above_hull_meV_per_atom": 0, "magnetic_order": "ferromagnetic", "kind_of_order_is_decided_in_this_method": false}, "notes_on_the_results": {"notes": ["With 2% less and more volume (steps of 0.02 in ln V), and the shape and atoms relaxed, in the same magnetic order, the pressure changes by +3.29 and −3.02 GPa, which is a bulk modulus of 158 GPa. Each 1% of volume changes a by 0.58%, b by 0.20% and c by 0.21%.", "The integral of the spin density's size, which is 1.71 μB per atom, changes by −0.41% when squeezed and by +0.44% when stretched, so d ln m/d ln V is 0.21. The net moment doesn't change.", "Its elastic constants didn't settle whether the structure is mechanically stable, and these results are for it with its symmetry kept.", "The remaining notes are on the crystal's structure and ground state.", "Its Eu has a moment of about 6 μB, which marks it as trivalent, or nearly so. The real trivalent ion has no moment in its ground state, since its orbital moment, which is left out here, cancels its spin. r²SCAN+U also puts its one empty majority-spin 4f level at or just above the Fermi level, which closes any real gap or makes it far too narrow.", "The magnetic order is undecided, since the lowest states are too close to rank with confidence.", "The gap depends on the order: in r²SCAN+U and on the same k-points, another state, with opposed spins and no net moment, has a gap of 0.27 eV.", "The ground state's Fermi level lies about 0.2 eV below a gap of about 1.2 eV, with 4 holes between them for every 32 atoms. r²SCAN puts europium's filled 4f states too high, which often closes a gap, and then makes its magnetic order unreliable. In that functional the crystal's electrons nearly fill whole bands, so the real one may well be a semiconductor."]}, "run_times": {"this_property": ["r²SCAN+U relaxation in a fixed cell, 6 runs (32 atoms, 240 k-points, spin-polarised): from 1.7 min (1 step) to 3.8 min (5 steps) on 16 vCPUs (AMD EPYC), summing to 18 min."]}}